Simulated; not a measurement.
{"formula": "CsCN7", "space_group": "P2_12_12_1", "property": "Raman spectrum", "method": {"name": "harmonic modes at Γ, from force constants, Born charges and Raman tensors by perturbation theory in r²SCAN, with Placzek's formula for a powder's areas at 532 nm and 300 K, off resonance", "program": "The DFT code, with our own scripts for the modes, their symmetries and their areas", "known_error": "In our tests on 40 insulators, half of 110 measured Raman lines were met within 1.4%, and nine in ten within 7%; the line of largest area was the one that is measured strongest in 8 of 10 crystals (whose spectra we took from memory), and no efficiency was set against a measured one."}, "notes": ["Strongest means of largest area. Widths aren't calculated, and a narrow line may stand taller.", "Only a few kinds of bond are examined in naming a mode's motion, so it may also stretch others.", "Stability away from Γ wasn't calculated.", "The remaining notes are on the crystal's structure and ground state.", "The gap in r²SCAN is typically 20 to 30% too narrow, by our tests."], "caution": "Some of these results are doubtful; see the notes after them.", "values": {"lines_allowed_by_symmetry": 105, "strongest_line_cm-1": 69, "strongest_line_percent_of_area": 13, "strongest_line_efficiency_1e-9_per_cm_per_sr": 130, "total_efficiency_1e-9_per_cm_per_sr": 1000, "lines": [{"frequency_cm-1": 19, "symmetry": "A", "area_percent_of_strongest": null, "kinetic_energy_and_motion": "Cs 65%, N 32%"}, {"frequency_cm-1": 20, "symmetry": "B1", "area_percent_of_strongest": null, "kinetic_energy_and_motion": "Cs 71%, N 26%"}, {"frequency_cm-1": 27, "symmetry": "B3", "area_percent_of_strongest": null, "kinetic_energy_and_motion": "Cs 70%, N 28%"}, {"frequency_cm-1": 28, "symmetry": "B1", "area_percent_of_strongest": null, "kinetic_energy_and_motion": "N 51%, Cs 44%"}, {"frequency_cm-1": 35, "symmetry": "A", "area_percent_of_strongest": null, "kinetic_energy_and_motion": "Cs 78%, N 19%"}, {"frequency_cm-1": 37, "symmetry": "B2", "area_percent_of_strongest": null, "kinetic_energy_and_motion": "Cs 92%"}, {"frequency_cm-1": 39, "symmetry": "B3", "area_percent_of_strongest": null, "kinetic_energy_and_motion": "Cs 61%, N 36%"}, {"frequency_cm-1": 47, "symmetry": "A", "area_percent_of_strongest": null, "kinetic_energy_and_motion": "N 77%, Cs 20%"}, {"frequency_cm-1": 50, "symmetry": "A", "area_percent_of_strongest": null, "kinetic_energy_and_motion": "Cs 89%"}, {"frequency_cm-1": 51, "symmetry": "B2", "area_percent_of_strongest": 13, "kinetic_energy_and_motion": "Cs 80%, N 19%"}, {"frequency_cm-1": 56, "symmetry": "B3", "area_percent_of_strongest": 11, "kinetic_energy_and_motion": "N 67%, Cs 30%"}, {"frequency_cm-1": 59, "symmetry": "B1", "area_percent_of_strongest": 14, "kinetic_energy_and_motion": "N 66%, Cs 28%; shifts CN₇ groups"}, {"frequency_cm-1": 60, "symmetry": "B2", "area_percent_of_strongest": 6, "kinetic_energy_and_motion": "N 83%; shifts CN₇ groups"}, {"frequency_cm-1": 62, "symmetry": "B2", "area_percent_of_strongest": 10, "kinetic_energy_and_motion": "N 78%, Cs 19%"}, {"frequency_cm-1": 67, "symmetry": "B1", "area_percent_of_strongest": 1, "kinetic_energy_and_motion": "N 65%, Cs 33%"}, {"frequency_cm-1": 69, "symmetry": "A", "area_percent_of_strongest": 100, "kinetic_energy_and_motion": "N 90%; turns CN₇ groups"}, {"frequency_cm-1": 70, "symmetry": "B2", "area_percent_of_strongest": 1, "kinetic_energy_and_motion": "N 72%, Cs 20%; shifts CN₇ groups"}, {"frequency_cm-1": 76, "symmetry": "B3", "area_percent_of_strongest": 5, "kinetic_energy_and_motion": "N 77%, Cs 18%; turns CN₇ groups"}, {"frequency_cm-1": 77, "symmetry": "B1", "area_percent_of_strongest": 4, "kinetic_energy_and_motion": "N 52%, Cs 42%"}, {"frequency_cm-1": 79, "symmetry": "A", "area_percent_of_strongest": 26, "kinetic_energy_and_motion": "N 75%, Cs 17%; shifts CN₇ groups"}, {"frequency_cm-1": 86, "symmetry": "B3", "area_percent_of_strongest": 8, "kinetic_energy_and_motion": "N 76%, Cs 18%"}, {"frequency_cm-1": 93, "symmetry": "B1", "area_percent_of_strongest": 29, "kinetic_energy_and_motion": "N 89%; turns CN₇ groups"}, {"frequency_cm-1": 94, "symmetry": "B2", "area_percent_of_strongest": 23, "kinetic_energy_and_motion": "N 92%; turns CN₇ groups"}, {"frequency_cm-1": 95, "symmetry": "A", "area_percent_of_strongest": 42, "kinetic_energy_and_motion": "N 92%"}, {"frequency_cm-1": 99, "symmetry": "B3", "area_percent_of_strongest": 16, "kinetic_energy_and_motion": "N 72%, Cs 23%"}, {"frequency_cm-1": 102, "symmetry": "B2", "area_percent_of_strongest": 5, "kinetic_energy_and_motion": "N 97%; turns CN₇ groups"}, {"frequency_cm-1": 106, "symmetry": "A", "area_percent_of_strongest": 14, "kinetic_energy_and_motion": "N 93%"}, {"frequency_cm-1": 108, "symmetry": "A", "area_percent_of_strongest": 10, "kinetic_energy_and_motion": "N 73%, Cs 23%"}, {"frequency_cm-1": 109, "symmetry": "B3", "area_percent_of_strongest": 7, "kinetic_energy_and_motion": "N 75%, Cs 17%; shifts CN₇ groups"}, {"frequency_cm-1": 110, "symmetry": "B1", "area_percent_of_strongest": 59, "kinetic_energy_and_motion": "N 91%; turns CN₇ groups"}, {"frequency_cm-1": 112, "symmetry": "B2", "area_percent_of_strongest": 6, "kinetic_energy_and_motion": "N 76%, Cs 20%"}, {"frequency_cm-1": 118, "symmetry": "B1", "area_percent_of_strongest": 5, "kinetic_energy_and_motion": "N 84%"}, {"frequency_cm-1": 119, "symmetry": "B3", "area_percent_of_strongest": 38, "kinetic_energy_and_motion": "N 92%; turns CN₇ groups"}, {"frequency_cm-1": 144, "symmetry": "B1", "area_percent_of_strongest": 5, "kinetic_energy_and_motion": "N 93%; bends CN₇ groups"}, {"frequency_cm-1": 145, "symmetry": "A", "area_percent_of_strongest": 15, "kinetic_energy_and_motion": "N 96%; bends CN₇ groups"}, {"frequency_cm-1": 146, "symmetry": "B2", "area_percent_of_strongest": "<1", "kinetic_energy_and_motion": "N 95%; bends CN₇ groups"}, {"frequency_cm-1": 147, "symmetry": "B3", "area_percent_of_strongest": 2, "kinetic_energy_and_motion": "N 94%; bends CN₇ groups"}, {"frequency_cm-1": 160, "symmetry": "B2", "area_percent_of_strongest": 28, "kinetic_energy_and_motion": "N 95%; bends CN₇ groups"}, {"frequency_cm-1": 162, "symmetry": "B1", "area_percent_of_strongest": 3, "kinetic_energy_and_motion": "N 95%; bends CN₇ groups"}, {"frequency_cm-1": 164, "symmetry": "A", "area_percent_of_strongest": 49, "kinetic_energy_and_motion": "N 96%; bends CN₇ groups"}, {"frequency_cm-1": 165, "symmetry": "B3", "area_percent_of_strongest": 1, "kinetic_energy_and_motion": "N 96%; bends CN₇ groups"}, {"frequency_cm-1": 348, "symmetry": "B1", "area_percent_of_strongest": "<1", "kinetic_energy_and_motion": "N 76%, C 24%; bends CN₇ groups"}, {"frequency_cm-1": 349, "symmetry": "B2", "area_percent_of_strongest": 2, "kinetic_energy_and_motion": "N 76%, C 24%; bends CN₇ groups"}, {"frequency_cm-1": 350, "symmetry": "B3", "area_percent_of_strongest": "<1", "kinetic_energy_and_motion": "N 76%, C 24%; bends CN₇ groups"}, {"frequency_cm-1": 350, "symmetry": "A", "area_percent_of_strongest": 7, "kinetic_energy_and_motion": "N 76%, C 24%; bends CN₇ groups"}, {"frequency_cm-1": 426, "symmetry": "A", "area_percent_of_strongest": 7, "kinetic_energy_and_motion": "N 85%; bends CN₇ groups"}, {"frequency_cm-1": 426, "symmetry": "B3", "area_percent_of_strongest": 2, "kinetic_energy_and_motion": "N 85%; bends CN₇ groups"}, {"frequency_cm-1": 426, "symmetry": "B2", "area_percent_of_strongest": 2, "kinetic_energy_and_motion": "N 85%; bends CN₇ groups"}, {"frequency_cm-1": 427, "symmetry": "B1", "area_percent_of_strongest": 1, "kinetic_energy_and_motion": "N 85%; bends CN₇ groups"}, {"frequency_cm-1": 537, "symmetry": "B3", "area_percent_of_strongest": "<1", "kinetic_energy_and_motion": "N 100%; bends CN₇ groups"}, {"frequency_cm-1": 537, "symmetry": "A", "area_percent_of_strongest": 2, "kinetic_energy_and_motion": "N 100%; bends CN₇ groups"}, {"frequency_cm-1": 538, "symmetry": "B1", "area_percent_of_strongest": "<1", "kinetic_energy_and_motion": "N 100%; bends CN₇ groups"}, {"frequency_cm-1": 539, "symmetry": "B2", "area_percent_of_strongest": "<1", "kinetic_energy_and_motion": "N 100%; bends CN₇ groups"}, {"frequency_cm-1": 557, "symmetry": "B1", "area_percent_of_strongest": "<1", "kinetic_energy_and_motion": "N 99%; bends CN₇ groups"}, {"frequency_cm-1": 557, "symmetry": "B2", "area_percent_of_strongest": "<1", "kinetic_energy_and_motion": "N 99%; bends CN₇ groups"}, {"frequency_cm-1": 559, "symmetry": "B3", "area_percent_of_strongest": 2, "kinetic_energy_and_motion": "N 99%; bends CN₇ groups"}, {"frequency_cm-1": 559, "symmetry": "A", "area_percent_of_strongest": 6, "kinetic_energy_and_motion": "N 99%; bends CN₇ groups"}, {"frequency_cm-1": 745, "symmetry": "B1", "area_percent_of_strongest": "<1", "kinetic_energy_and_motion": "N 85%, C 15%; bends CN₇ groups"}, {"frequency_cm-1": 745, "symmetry": "B3", "area_percent_of_strongest": "<1", "kinetic_energy_and_motion": "N 83%, C 17%; bends CN₇ groups"}, {"frequency_cm-1": 745, "symmetry": "A", "area_percent_of_strongest": "<1", "kinetic_energy_and_motion": "N 85%; bends CN₇ groups"}, {"frequency_cm-1": 745, "symmetry": "B2", "area_percent_of_strongest": "<1", "kinetic_energy_and_motion": "N 88%; bends CN₇ groups"}, {"frequency_cm-1": 749, "symmetry": "B3", "area_percent_of_strongest": "<1", "kinetic_energy_and_motion": "N 60%, C 40%; bends CN₇ groups"}, {"frequency_cm-1": 749, "symmetry": "A", "area_percent_of_strongest": 1, "kinetic_energy_and_motion": "N 58%, C 42%; bends CN₇ groups"}, {"frequency_cm-1": 749, "symmetry": "B1", "area_percent_of_strongest": "<1", "kinetic_energy_and_motion": "N 59%, C 41%; bends CN₇ groups"}, {"frequency_cm-1": 750, "symmetry": "B2", "area_percent_of_strongest": "<1", "kinetic_energy_and_motion": "N 56%, C 44%; bends CN₇ groups"}, {"frequency_cm-1": 794, "symmetry": "B1", "area_percent_of_strongest": 1, "kinetic_energy_and_motion": "N 97%; bends CN₇ groups"}, {"frequency_cm-1": 796, "symmetry": "B2", "area_percent_of_strongest": 1, "kinetic_energy_and_motion": "N 97%; bends CN₇ groups"}, {"frequency_cm-1": 796, "symmetry": "A", "area_percent_of_strongest": "<1", "kinetic_energy_and_motion": "N 97%; bends CN₇ groups"}, {"frequency_cm-1": 796, "symmetry": "B3", "area_percent_of_strongest": 2, "kinetic_energy_and_motion": "N 97%; bends CN₇ groups"}, {"frequency_cm-1": 1033, "symmetry": "B2", "area_percent_of_strongest": "<1", "kinetic_energy_and_motion": "N 93%"}, {"frequency_cm-1": 1033, "symmetry": "A", "area_percent_of_strongest": "<1", "kinetic_energy_and_motion": "N 93%"}, {"frequency_cm-1": 1035, "symmetry": "B1", "area_percent_of_strongest": "<1", "kinetic_energy_and_motion": "N 92%"}, {"frequency_cm-1": 1035, "symmetry": "B3", "area_percent_of_strongest": "<1", "kinetic_energy_and_motion": "N 92%"}, {"frequency_cm-1": 1061, "symmetry": "B1", "area_percent_of_strongest": "<1", "kinetic_energy_and_motion": "N 95%"}, {"frequency_cm-1": 1062, "symmetry": "B2", "area_percent_of_strongest": "<1", "kinetic_energy_and_motion": "N 95%"}, {"frequency_cm-1": 1062, "symmetry": "B3", "area_percent_of_strongest": "<1", "kinetic_energy_and_motion": "N 96%"}, {"frequency_cm-1": 1063, "symmetry": "A", "area_percent_of_strongest": 10, "kinetic_energy_and_motion": "N 96%"}, {"frequency_cm-1": 1123, "symmetry": "A", "area_percent_of_strongest": 20, "kinetic_energy_and_motion": "N 99%; stretches N–N antisymmetrically"}, {"frequency_cm-1": 1123, "symmetry": "B2", "area_percent_of_strongest": 7, "kinetic_energy_and_motion": "N 99%; stretches N–N antisymmetrically"}, {"frequency_cm-1": 1124, "symmetry": "B3", "area_percent_of_strongest": 2, "kinetic_energy_and_motion": "N 99%; stretches N–N antisymmetrically"}, {"frequency_cm-1": 1124, "symmetry": "B1", "area_percent_of_strongest": "<1", "kinetic_energy_and_motion": "N 99%; stretches N–N antisymmetrically"}, {"frequency_cm-1": 1144, "symmetry": "B3", "area_percent_of_strongest": 2, "kinetic_energy_and_motion": "N 100%"}, {"frequency_cm-1": 1144, "symmetry": "B1", "area_percent_of_strongest": "<1", "kinetic_energy_and_motion": "N 100%"}, {"frequency_cm-1": 1145, "symmetry": "A", "area_percent_of_strongest": 1, "kinetic_energy_and_motion": "N 100%"}, {"frequency_cm-1": 1145, "symmetry": "B2", "area_percent_of_strongest": "<1", "kinetic_energy_and_motion": "N 100%"}, {"frequency_cm-1": 1211, "symmetry": "B1", "area_percent_of_strongest": "<1", "kinetic_energy_and_motion": "N 98%; stretches N–N"}, {"frequency_cm-1": 1212, "symmetry": "B3", "area_percent_of_strongest": "<1", "kinetic_energy_and_motion": "N 98%; stretches N–N"}, {"frequency_cm-1": 1213, "symmetry": "B2", "area_percent_of_strongest": "<1", "kinetic_energy_and_motion": "N 98%; stretches N–N"}, {"frequency_cm-1": 1213, "symmetry": "A", "area_percent_of_strongest": 6, "kinetic_energy_and_motion": "N 98%; stretches N–N"}, {"frequency_cm-1": 1292, "symmetry": "B1", "area_percent_of_strongest": "<1", "kinetic_energy_and_motion": "N 87%; stretches N–N"}, {"frequency_cm-1": 1292, "symmetry": "B2", "area_percent_of_strongest": "<1", "kinetic_energy_and_motion": "N 87%; stretches N–N"}, {"frequency_cm-1": 1296, "symmetry": "A", "area_percent_of_strongest": 4, "kinetic_energy_and_motion": "N 88%; stretches N–N"}, {"frequency_cm-1": 1296, "symmetry": "B3", "area_percent_of_strongest": 1, "kinetic_energy_and_motion": "N 88%; stretches N–N"}, {"frequency_cm-1": 1414, "symmetry": "B3", "area_percent_of_strongest": "<1", "kinetic_energy_and_motion": "C 61%, N 39%; stretches C–N antisymmetrically"}, {"frequency_cm-1": 1415, "symmetry": "A", "area_percent_of_strongest": 3, "kinetic_energy_and_motion": "C 61%, N 39%; stretches C–N antisymmetrically"}, {"frequency_cm-1": 1415, "symmetry": "B1", "area_percent_of_strongest": "<1", "kinetic_energy_and_motion": "C 61%, N 39%; stretches C–N antisymmetrically"}, {"frequency_cm-1": 1416, "symmetry": "B2", "area_percent_of_strongest": 2, "kinetic_energy_and_motion": "C 61%, N 39%; stretches C–N antisymmetrically"}, {"frequency_cm-1": 1478, "symmetry": "B1", "area_percent_of_strongest": 2, "kinetic_energy_and_motion": "C 64%, N 36%; stretches C–N antisymmetrically"}, {"frequency_cm-1": 1484, "symmetry": "A", "area_percent_of_strongest": 86, "kinetic_energy_and_motion": "C 65%, N 35%; stretches C–N antisymmetrically"}, {"frequency_cm-1": 1484, "symmetry": "B3", "area_percent_of_strongest": 4, "kinetic_energy_and_motion": "C 65%, N 35%; stretches C–N antisymmetrically"}, {"frequency_cm-1": 1492, "symmetry": "B2", "area_percent_of_strongest": 25, "kinetic_energy_and_motion": "C 64%, N 36%; stretches C–N antisymmetrically"}, {"frequency_cm-1": 2232, "symmetry": "B1", "area_percent_of_strongest": 1, "kinetic_energy_and_motion": "N 100%; stretches N–N"}, {"frequency_cm-1": 2234, "symmetry": "A", "area_percent_of_strongest": 10, "kinetic_energy_and_motion": "N 100%; stretches N–N"}, {"frequency_cm-1": 2235, "symmetry": "B3", "area_percent_of_strongest": 3, "kinetic_energy_and_motion": "N 100%; stretches N–N"}, {"frequency_cm-1": 2247, "symmetry": "B2", "area_percent_of_strongest": "<1", "kinetic_energy_and_motion": "N 100%; stretches N–N"}], "optical_modes_by_where_symmetry_allows_them": {"Raman": "27A", "Raman and infrared": "26B1 + 26B2 + 26B3"}, "mean_electronic_permittivity": 2.56}, "structure": {"cell": {"a": 4.32, "b": 7.229, "c": 18.715}, "sites": [["Cs", "4a", 0.0808, 0.1415, 0.1723], ["C", "4a", 0.1746, 0.8425, 0.887], ["N", "4a", 0.0409, 0.0413, 0.4761], ["N", "4a", 0.0439, 0.4273, 0.9874], ["N", "4a", 0.0462, 0.0018, 0.8663], ["N", "4a", 0.0767, 0.6974, 0.8495], ["N", "4a", 0.1087, 0.1801, 0.4416], ["N", "4a", 0.1259, 0.2712, 0.6968], ["N", "4a", 0.1442, 0.4505, 0.6868]], "relaxed_in": "r²SCAN", "starting_structure": "a measured one from the Crystallography Open Database"}, "ground_state": {"method": "r²SCAN", "program": "dft", "energy_above_hull_meV_per_atom": 363, "magnetic_order": "none"}, "notes_on_the_results": {"notes": ["Its lines under 50 cm⁻¹ aren't counted among the strongest, in the shares or in the efficiencies. They lie close to the laser's own line, and their areas go nearly as the inverse square of an unsure frequency. As calculated, and in percent of the strongest line above 50 cm⁻¹, those areas are 52 at 19, 2 at 20, 10 at 27, 16 at 28, 11 at 35, 1 at 37, 9 at 39, 111 at 47 and under 1 at 50 cm⁻¹.", "The line at 1484 cm⁻¹ is 86% as strong as the strongest, so a small error could make them change places.", "In the vibration at 69 cm⁻¹, with the largest move of an atom taken as 0.1 Å, the first-order changes of length include −0.07 to +0.08 Å for Cs–N (3.19 to 3.81 Å long, and changing most at 3.81).", "For the three strongest lines above 50 cm⁻¹, the sites with at least 15% of the kinetic energy are: N4 (26%) and N2 (23%) in the A line at 69 cm⁻¹; C (65%) and N5 (23%) in the A line at 1484 cm⁻¹; N4 (28%), N3 (27%) and N7 (18%) in the B1 line at 110 cm⁻¹. An element's sites are numbered in the structure's order.", "The lowest frequency is too near zero to tell whether the crystal would distort, since for such a vibration a real one under 20 cm⁻¹ can't be told from an imaginary one.", "Polar modes are given at their transverse frequencies, with only the Raman area that is scattered within about 15 cm⁻¹ of those. Their longitudinal and oblique waves scatter at other frequencies, up to 2254 cm⁻¹, and are left out of the lines, the total and the shares."]}, "run_times": {"this_property": ["r²SCAN DFPT Γ-point phonons, permittivity and Born charges with their ground state (36 atoms, 16 k-points, further k-points of its own for the field's response): 1.8 min on 16 vCPUs (AMD EPYC).", "r²SCAN DFPT Raman tensors and χ⁽²⁾ with their ground state (36 atoms, 12 k-points, further k-points of its own for the field's response): 2.2 min on 16 vCPUs (AMD EPYC).", "Together these used 63 vCPU-minutes."]}}